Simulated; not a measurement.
{"formula": "AgCuS", "space_group": "Cmcm", "property": "point defect", "of": {"defect": "Mn on Cu's site"}, "method": {"name": "r²SCAN supercell at one k-point, searched from several starting structures in PBEsol, corrected for its size, and set against HSE06's band edges", "program": "VASP 6.6.1, with our DFT code for the band edges and the permittivity, and pydefect 0.10.1 for the correction", "known_error": "Twenty-nine levels of Ti to Cu, nearly all in tetrahedral semiconductors, were 0.2 eV from measured ones on average, but both in gaps of over 3.5 eV were 0.8 too high; formation energies were 0.5 eV off for Schottky and Frenkel pairs, nearly all in halides, and a like calculation of neutral oxygen vacancies was 0.8 eV off."}, "notes": ["Charges from +4 to −4 were calculated, in a supercell of 48 atoms whose images lie 10.4 Å apart. There, at one mean-value k-point, away from Γ, VASP relaxed 56 defect structures with PBEsol, and then, with r²SCAN, the best at each charge that the defect held. A relaxation stops, often at its first step in the second functional, once it is predicted to gain under 4 meV more in the first or 8 meV in the second, and that gain is counted. One that runs out of steps may have up to 50 meV left. The size correction (after Kumagai and Oba) uses a static permittivity of 11.0 to 13.0 by axis, from our DFT code's perturbation theory with r²SCAN. That functional gives this crystal a direct gap of only 0.43 eV, so the permittivity is a rough one, from a coarse k-mesh that avoids the points of high symmetry.", "Only the nearest neighbours are listed, so longer bonds may be left out.", "The remaining notes are on the crystal's structure and ground state.", "r²SCAN puts Cu's and Ag's filled d levels too high, so such a compound's gap is typically 0.6 to 1.1 eV too narrow, and can close."], "caution": "Some of these results are doubtful; see the notes after them.", "structure": {"cell": {"a": 3.93, "b": 6.767, "c": 8.273}, "sites": [["Ag", "4a", 0, 0, 0], ["Cu", "4c", 0, 0.4708, 0.25], ["S", "4c", 0, 0.8072, 0.25]], "relaxed_in": "r²SCAN", "starting_structure": "a measured one from the Crystallography Open Database"}, "values": {"stable_charges": null, "transition_levels": null, "formation_energy_with_fermi_level_at_valence_band_top_eV": null, "formation_energy_with_fermi_level_in_mid_gap_eV": null}, "ground_state": {"method": "r²SCAN", "program": "our DFT code", "energy_above_hull_meV_per_atom": 17, "magnetic_order": "none"}, "notes_on_the_results": {"notes": ["The band edges are HSE06's, by our DFT code, 1.0 eV apart. Aligned by the mean electrostatic potential, HSE06's valence-band top lies 0.65 eV below r²SCAN's, and its conduction-band bottom 0.04 eV below r²SCAN's, whose gap is 0.42 eV with the supercell's settings. Unless it is said below, a deep level stays put while those edges move, so its depth changes by that edge's shift.", "The defect's levels aren't settled, since at a charge of +1 the whole cell rearranged. Started from the same rearrangement, the perfect supercell gains nothing that matters in PBEsol, so the rearrangement is the defect's own, and reaches too far for this cell.", "The study goes on without counting those runs of the defect, so none of the numbers below is settled. That leaves no calculated state at a charge of +1, though one there may be stable. It may lie far lower, so any formation energy below may be far too high, and any charge beyond those that were calculated is a guess. The states that are counted give no level in the gap.", "At a charge of 0, with four unpaired electrons and 94% of the atoms' spin on one Mn, it has 3 S at 2.32 to 2.44 Å, where Cu had 3 S at 2.26 Å, and lies 0.3 Å off the site, and 2 Ag atoms have moved 0.7 to 0.8 Å off their sites.", "Formation energy, not settled: 1.42 eV with the Fermi level in mid-gap (1.42 eV at the valence-band top and 1.42 eV at the conduction-band bottom), under the conditions of growth that favour the defect most, with chemical potentials, counted from the elements at 0 K, of −1.83 eV for Mn and −0.16 eV for Cu, in equilibrium with solid Cu₃S₂ (structure by analogy), solid CuS from our own calculations and solid CuMn₂S₄ (structure by analogy). These energies put the crystal 17 meV per atom above its competing phases of other formulas, which is within the functional's error, so it is taken as level with them, which narrows the chemical potentials' range or fixes them.", "At a charge of +1, −1 and −4 at least one starting structure didn't settle, or rearranged the whole cell, and is left out. Where Mn has a partly filled d or f shell, its levels are less sure, since r²SCAN misplaces such a shell.", "These further numbers aren't settled. A state at a charge of +1 isn't counted, since the whole cell rearranged. If it is counted, then by r²SCAN's own states, at +2, +1, 0, −1, −2, −3 and −4, (+1/0) lies 0.46 eV below the conduction-band bottom. The formation energy in mid-gap is then 1.37 eV, under the conditions of growth that favour the defect most.", "Another form of this crystal is 1 meV per atom lower, so this one may be unstable to a distortion that this supercell can't hold.", "The remaining notes are on the crystal's structure and ground state.", "The crystal's relaxation began in space group Cmc2_1 with 6 atoms in the primitive cell, and ended within 0.03 Å of the higher symmetry of space group Cmcm."]}, "run_times": {"this_property": ["Our DFT code, r²SCAN single point, 2 runs (6 atoms): 13 s (108 k-points) and 27 s (384 k-points) on 4 vCPUs (Intel Xeon).", "Our DFT code, HSE06 single point with band energies (6 atoms, 144 k-points, bands at 4 k-points): 51 s on 16 vCPUs (Intel Xeon).", "Our DFT code, r²SCAN single point with band energies (6 atoms, 180 k-points, bands at 4 k-points): 16 s on 4 vCPUs (Intel Xeon).", "Our DFT code, r²SCAN DFPT permittivity and Born charges with their ground state (6 atoms, 108 k-points): 10 min on 4 vCPUs (Intel Xeon).", "Our DFT code, r²SCAN DFPT Γ-point phonons with their ground state (6 atoms, 108 k-points): 4.6 min on 16 vCPUs (Intel Xeon).", "pydefect, finite-size charge corrections, 57 runs: 1 to 4 s each on 4 vCPUs (AMD EPYC), summing to 2.2 min.", "Its runs, timed or not, include those on the perfect crystal, and any on an element, but not those behind its hull of competing phases."]}}